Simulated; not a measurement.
{"formula": "KNa2Sn2Cl7", "space_group": "Imm2", "property": "Mössbauer parameters", "of": {"nucleus": "119Sn"}, "method": {"name": "r²SCAN+rVV10", "program": "dft", "known_error": "In our tests its isomer shifts missed 27 measured ones by 0.12 mm/s on average, and its splittings were typically a quarter off, and too large for tin(II)."}, "notes": ["The parameters are for atoms at rest. Velocities are for the γ ray of 23.87 keV. The splitting has the sign of eQVzz, for the excited level's tabulated quadrupole moment Q of −132 mb (Stone, IAEA, INDC(NDS)-0833, 2021).", "The isomer shift is against CaSnO₃ or SnO₂, from the density at the nucleus by a straight line that is fitted to the measured shifts of 27 sites. How well it ranks similar crystals hasn't been tested.", "Spin–orbit coupling is left out, which can move the gradients at and beside Sn. In our tests it moved some heavy elements' by next to nothing, and Bi's in Bi₂Se₃ by over half.", "The remaining notes are on the crystal's structure and ground state.", "The gap of a halide in r²SCAN+rVV10 is typically 25 to 35% too narrow, by our tests.", "With spin–orbit coupling a gap in r²SCAN+rVV10 is usually too narrow, so it needn't be nearer the real one than the gap without."], "structure": {"cell": {"a": 5.569, "b": 22.147, "c": 5.706}, "sites": [["K", "2a", 0, 0, 0], ["Na", "4d", 0, 0.2511, 0.3326], ["Sn", "4d", 0, 0.3765, 0.8496], ["Cl", "2b", 0, 0.5, 0.8027], ["Cl", "4d", 0, 0.1219, 0.3254], ["Cl", "4d", 0, 0.2491, 0.8288], ["Cl", "4d", 0, 0.3777, 0.399]], "relaxed_in": "r²SCAN+rVV10", "starting_structure": "a calculated one from the Alexandria database"}, "values": {"sites": {"Sn": {"isomer_shift_mm_per_s": 4.05, "quadrupole_splitting_mm_per_s": 0.67, "Vzz_1e21_V_per_m2": -8.14, "asymmetry": 0.02, "Vzz_axis": "towards a neighbouring Cl"}}}, "ground_state": {"method": "r²SCAN+rVV10", "program": "dft", "energy_above_hull_meV_per_atom": 70, "magnetic_order": "none"}, "notes_on_the_results": {"notes": ["By Löwdin's projections, Sn's valence shell holds 1.89 s and 1.43 p electrons, of which the p orbital along the axis of Vzz holds 0.52 electrons, and the two across it 0.46 each on average. These counts move charge from anions to cations, so they compare only between sites with like neighbours, and to about 0.03 electron. In our tests an imbalance of under 0.2 electron followed the gradient poorly. In a few test crystals an s electron was worth about +3.6 mm/s of shift, and a p electron −0.4."]}, "run_times": {"this_property": ["r²SCAN+rVV10 single point with electric field gradients (12 atoms, 147 k-points): 27 s on 4 vCPUs (AMD EPYC).", "r²SCAN+rVV10 single point (12 atoms, 147 k-points): 70 s on 4 vCPUs (Intel Xeon).", "Together these used 6.5 vCPU-minutes."]}}